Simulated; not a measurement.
{"formula": "CrRu4Al3", "space_group": "P4/mmm", "property": "orbital make-up of the electronic states", "method": {"name": "r²SCAN, with Löwdin's projections of the states", "program": "our DFT code", "known_error": "In our tests on 61 crystals, our DFT code and VASP agreed within 0.05 eV on a centre and 1 point on a share nine times in ten, but another choice of orbitals often changes a share by 10 to 60% of itself, and typically moves a centre by 0.1 eV, or by 0.3 for an early metal's d and 0.7 for a metal's p."}, "notes": ["Our DFT code projects the states on free atoms' orbitals, made orthogonal by Löwdin's method, and our own script averages over energy, so counts and shares are approximate.", "A shell's centre is the mean energy of the middle 80% of its filled states, over all its element's atoms, and its marks are the means around their 10% and 90% points. Its count includes its share of the bonds, so a formally empty shell has one too.", "Energies are from the Fermi level, and states are counted down to −12 eV, or −17 for Cr 3d and Al 3p. A shell may have gaps between its marks, so its centre is a mean and needn't be a level. Weight in a distant band can pull a mark far out, and the centre too.", "Densities of states are of both spins, and are converged to about 5%, except beside narrow peaks and in dips. Those at the Fermi level are averaged over about 0.1 eV, so beside a steep edge they take in its tail.", "The rest of the states lies in shells that aren't named, such as most elements' outer s, or in no orbital, as between the atoms. Most metals' empty p shells aren't projected on, so their neighbours' counts and shares take in part of that weight.", "The remaining notes are on the crystal's structure and ground state.", "r²SCAN puts the magnetic metals Cr, Fe and Co too low in energy beside many of their compounds, so one that has been made can seem unstable, most of all where that element is among its competing phases.", "r²SCAN can give a metal moments that are too large, or that the real one lacks, and can choose the wrong order."], "caution": "The crystal's structure or ground state is in some doubt; see the notes after the results.", "structure": {"cell": {"a": 2.965, "c": 12.006}, "sites": [["Cr", "1a", 0, 0, 0], ["Ru", "2h", 0.5, 0.5, 0.1232], ["Ru", "2h", 0.5, 0.5, 0.3742], ["Al", "1b", 0, 0, 0.5], ["Al", "2g", 0, 0, 0.2528]], "relaxed_in": "r²SCAN", "starting_structure": "a calculated one from the Alexandria database"}, "values": {"filled_shells": {"Cr 3d": {"electrons_per_atom": 4.9, "centre_eV": -2.4, "lower_mark_eV": -4.5, "upper_mark_eV": -0.4}, "Ru 4d": {"electrons_per_atom": 7.5, "centre_eV": -2.39, "lower_mark_eV": -4.9, "upper_mark_eV": -0.6}, "Al 3p": {"electrons_per_atom": 2.0, "centre_eV": -3.72, "lower_mark_eV": -7.0, "upper_mark_eV": -0.9}}, "states_at_the_fermi_level_per_eV_per_atom": 0.6, "mean_states_per_eV_per_atom_in_ranges_from_the_fermi_level": {"−1.5 to 0 eV": 1.13, "−0.3 to 0 eV": 0.87, "0 to 0.3 eV": 0.61, "0 to 1.5 eV": 0.49}, "shares_at_the_fermi_level_percent": {"Ru 4d": 70, "Cr 3d": 14, "Al 3p": 10, "the rest": 6}, "states_at_the_fermi_level_per_eV_per_atom_of_its_element": {"Cr 3d": 0.67, "Ru 4d": 0.84, "Al 3p": 0.15}}, "ground_state": {"method": "r²SCAN", "program": "our DFT code", "energy_above_hull_meV_per_atom": 14, "magnetic_order": "antiferromagnetic", "kind_of_order_is_decided_in_this_method": false}, "notes_on_the_results": {"notes": ["Within 1.5 eV of the Fermi level the density of states, per eV and atom and averaged over about 0.1 eV, is highest (1.45) at −1.10 eV. Within 1.5 eV of the Fermi level it is lowest (0.29) at +0.70 eV.", "The remaining notes are on the crystal's structure and ground state.", "The magnetic order is undecided, since the lowest states are too close to rank with confidence."]}, "run_times": {"this_property": ["Our DFT code, r²SCAN single point with density of states (16 atoms, 432 k-points, 1,452-point k-mesh for the density of states, spin-polarised): 80 s on 16 vCPUs (AMD EPYC)."]}}